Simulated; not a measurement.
{"formula": "Li4Zn2F9", "space_group": "P-3c1", "property": "relaxed structure and formation energy", "method": {"name": "r²SCAN", "program": "dft", "known_error": "On oxides and halides in our tests, it missed measured formation enthalpies by 0.07 eV per atom and volumes by 1% on average. Its competing phases and elements may have used any of our builds. Put on one zero, their energies agreed within 0.13 meV per atom in nine of ten, but about one magnetic run in fifty ended in another state."}, "notes": ["A learned potential took the relaxation's first steps, and DFT finished it. No distortion of lower symmetry was looked for, except any that an order of spins or orbitals brings, so the crystal may be unstable against one.", "The hull is built from a list of measured and predicted phases of these elements, in the same method. Most of those were relaxed by a learned potential and then loosely by DFT, which in a few left the potential's cell as it was.", "The states at the Fermi level are averaged over about 0.1 eV.", "A label such as Li1 counts that element's sites, in the structure's order.", "The formation energy is relative to bcc Li, hcp Zn and F₂ molecules.", "Our list of phases has no other structure of this formula, so none was compared.", "Without a U, r²SCAN can turn an insulating oxide or halide with moments into a metal.", "r²SCAN can give a metal moments that are too large, or that the real one lacks, and can choose the wrong order."], "caution": "Some of these results are doubtful; see the notes after them.", "values": {"formation_energy_eV_per_atom": -2.702, "energy_above_hull_meV_per_atom": 29, "cohesive_energy_eV_per_atom": 3.85, "band_gap_eV": 0.0, "states_at_fermi_level_per_eV_per_atom": 0.57, "unenhanced_sommerfeld_coefficient_mJ_per_K2_per_mol_of_atoms": 1.34, "density_g_per_cm3": 3.71, "volume_Å3_per_atom": 9.84, "magnetic_order": "ferromagnetic", "kind_of_order_is_decided_in_this_method": false, "net_moment_μB_per_formula_unit": 1.0, "dimensions_of_bonding": 3, "is_polar": false, "nearest_neighbours_Å": {"Zn–F": 1.92, "Li–F": 1.96}, "neighbours": {"Li1": "6 F (3 at 1.96 and 3 at 2.06 Å) [LiF₆ octahedron, angles 81 to 100°]", "Li2": "6 F (3 at 1.98 and 3 at 2.06 Å) [LiF₆ octahedron, angles 81 to 101°]", "Zn": "6 F (3 at 1.92 and 3 at 2.07 Å) [ZnF₆ octahedron, angles 77 to 103°]", "F1": "2 Li at 1.98 Å and 2 Zn at 2.07 Å", "F2": "1 Zn at 1.92 Å and 3 Li (1 at 1.96 and 2 at 2.06 Å)"}, "shortest_distances_of_other_pairs_Å": {"Li–Li": 2.72, "Zn–Zn": 2.87, "Li–Zn": 2.93}, "lowest_mixture_of_other_formulas": [{"formula": "LiF", "space_group": "Fm-3m", "share_of_atoms": 0.533, "formation_energy_eV_per_atom": -3.171, "structure_is_from": "the Materials Project"}, {"formula": "ZnF2", "space_group": "P4_2/mnm", "share_of_atoms": 0.4, "formation_energy_eV_per_atom": -2.591, "structure_is_from": "the Materials Project"}, {"formula": "F2", "space_group": "C2/c", "share_of_atoms": 0.067, "formation_energy_eV_per_atom": -0.048, "structure_is_from": "the Materials Project"}], "energy_above_that_mixture_meV_per_atom": 29}, "structure": {"cell": {"a": 4.999, "c": 13.636}, "sites": [["Li", "4d", "1/3", "2/3", 0.0159], ["Li", "4d", "1/3", "2/3", 0.3166], ["Zn", "4c", 0, 0, 0.1447], ["F", "6f", 0.2988, 0, 0.25], ["F", "12g", 0.0236, 0.3567, 0.9162]], "relaxed_in": "r²SCAN", "before_relaxation": {"source": "a calculated one from the Alexandria database", "space_group": "P-3c1", "cell": {"a": 5.11, "c": 13.955}, "sites": [["Li", "4d", "1/3", "2/3", 0.0161], ["Li", "4d", "1/3", "2/3", 0.3161], ["Zn", "4c", 0, 0, 0.1451], ["F", "6f", 0.2988, 0, 0.25], ["F", "12g", 0.0251, 0.3569, 0.916]]}}, "notes_on_the_results": {"notes": ["A rougher run with slight opposed spins ended close enough in energy to parallel spins that those may not be the lowest, so the kind of order isn't decided.", "Through its 6 F, Li1 shares a face with 1 Li, edges with 3 Li, and corners with 3 Li (Li–F–Li 132°) and 6 Zn. Through its 6 F, Li2 shares a face with 1 Li, edges with 3 Zn, and corners with 6 Li (Li–F–Li 119 to 132°) and 3 Zn. Through its 6 F, Zn shares a face with 1 Zn, edges with 3 Li, and corners with 9 Li.", "Its Fermi level lies about 0.2 eV below a gap of about 6.8 eV, with 2 holes between them for every 30 atoms."]}, "run_times": {"relaxation_and_ground_state": ["The learned potential PET-MAD, first guess at the structure, which DFT may not use (30 atoms): 10 s on 4 vCPUs (Intel Xeon).", "r²SCAN single point, 2 runs (30 atoms): 14 s (72 k-points, light settings) and 18 s (36 k-points, spin-polarised) on 4 vCPUs (Intel Xeon).", "r²SCAN single point, 9 runs: from 3 s (30 atoms, 72 k-points, spin-polarised, light settings) to 31 s (60 atoms, 36 k-points, spin-polarised, light settings) on 16 vCPUs, summing to 1.8 min.", "r²SCAN relaxation (30 atoms, 144 k-points, spin-polarised, 6 steps): 23 s on 16 vCPUs (Intel Xeon).", "r²SCAN single point with band energies, 2 runs (30 atoms, 400 k-points, spin-polarised): 10 s (bands at 4 k-points) and 42 s (bands at 122 k-points) on 16 vCPUs.", "Together these used 51 vCPU-minutes."]}}